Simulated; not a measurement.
{"material": "amorphous Ta₀.₇Zr₀.₃O₂.₃₅ on SiGe", "family": "amorphous insulators on silicon, germanium and other cubic channels", "design": {"channel": "SiGe", "host": "Ta", "guest": "Zr", "share": 0.3, "nitrogen": 0}, "what": "one cell of amorphous Ta₀.₇Zr₀.₃O₂.₃₅", "formula": "Ta20Zr9O68", "method": "Quenched from the melt with the learned potential PET-MAD, which also gave the vibrations, and relaxed with its cell in r²SCAN (our DFT code). The gap with vibrations is from one snapshot, so its difference from the gap at rest is noisy. A gap is at Γ. It passes over one filled level for every 20 anions, and up to as many empty ones that are spread over fewer than ten atoms. The optical permittivity is from r²SCAN in VASP.", "check_against_measurements": {"summary": "This method failed its check, against internal photoemission from one group on 12 channels and photoemission from seven groups on silicon. Between channels, a change in the insulator's conduction edge over the channel's valence edge was 0.68 eV off (root mean square), where 0.5 was allowed and predicting no change gives 0.70. A change of insulator was 0.69 eV off for electrons, against 0.64, and 0.87 for holes, against 0.92. Without silica, both were about twice as far off as predicting no change. Against internal photoemission, the conduction edges of insulators other than silica lay 0.5 eV too low on silicon, on average, and 0.5 eV too high on germanium. Barriers for holes were 0.7 eV too high on average, and Al₂O₃'s and HfO₂'s on silicon 0.9 to 2.3 eV too high. Nine of the alloy channels weren't compared, SiGe among them. The channel's gap, which the barrier for electrons subtracts, is unchecked, as are the density, the permittivity and the bonds.", "properties": {}}, "caveats": ["By our own rule, a cell is partly crystallised if its cations' strongest Bragg peak is over half a perfect crystal's. Glassy ones have 0.15 to 0.4 of it, and some lie between.", "The hybrid's gaps of these glasses can miss those of real films by about 2 eV either way. Silica's is 9.9 eV against a measured 8.9 (Afanas'ev and Stesmans, 2000)."], "quench_ps": 14.1, "partly_crystallised": false, "density_g_cm3": 6.61, "optical_permittivity_zz": 4.074, "gap_ev": {"r2scan": 4.057, "hse06": 5.143, "dielectric_dependent_pbe0": 5.871, "dielectric_dependent_pbe0_with_vibrations": 5.22}, "cations": {"Ta": {"anions_around": 5.45, "median_bond_angstrom": 1.965}, "Zr": {"anions_around": 6.444, "median_bond_angstrom": 2.114}}, "largest_force_left_ev_angstrom": 0.024, "structure_from_learned_potential": {"lattice_angstrom": [[11.245, 0.0, 0.0], [0.0, 11.245, 0.0], [0.0, 0.0, 11.245]], "sites_fractional": [["O", 0.5387, 0.7816, 0.0787], ["O", 0.8114, 0.9177, 0.4337], ["O", 0.0282, 0.4807, 0.2953], ["O", 0.1989, 0.154, 0.8833], ["Ta", 0.4215, 0.4183, 0.2459], ["O", 0.4162, 0.0296, 0.2858], ["O", 0.9862, 0.0592, 0.4864], ["Ta", 0.0243, 0.3423, 0.3818], ["Ta", 0.2388, 0.6723, 0.1964], ["O", 0.1154, 0.9376, 0.9843], ["O", 0.9033, 0.5758, 0.8074], ["Ta", 0.2576, 0.8743, 0.9155], ["O", 0.7144, 0.883, 0.9373], ["O", 0.2267, 0.1284, 0.6129], ["O", 0.4977, 0.3454, 0.5698], ["Ta", 0.686, 0.8471, 0.6073], ["O", 0.7456, 0.6457, 0.2545], ["O", 0.6994, 0.3682, 0.9243], ["Ta", 0.7241, 0.3258, 0.2454], ["O", 0.2898, 0.3628, 0.9235], ["O", 0.6976, 0.3658, 0.407], ["O", 0.0597, 0.2914, 0.7348], ["Zr", 0.3252, 0.2606, 0.5158], ["O", 0.1943, 0.9444, 0.4642], ["Zr", 0.8748, 0.9436, 0.8528], ["Ta", 0.2701, 0.5204, 0.9092], ["O", 0.7321, 0.0992, 0.91], ["O", 0.8274, 0.432, 0.1856], ["Ta", 0.6258, 0.2244, 0.8815], ["O", 0.6608, 0.1001, 0.3606], ["O", 0.82, 0.8853, 0.6917], ["O", 0.43, 0.6169, 0.5323], ["O", 0.7877, 0.1848, 0.5512], ["Ta", 0.1424, 0.7005, 0.5271], ["Ta", 0.1209, 0.1396, 0.7452], ["Zr", 0.3069, 0.1943, 0.0191], ["O", 0.3116, 0.5724, 0.059], ["O", 0.337, 0.0057, 0.0222], ["Ta", 0.7272, 0.0301, 0.0791], ["O", 0.6192, 0.9878, 0.5667], ["O", 0.8149, 0.4051, 0.6905], ["Zr", 0.9149, 0.5962, 0.2051], ["Zr", 0.9937, 0.4503, 0.6992], ["Ta", 0.8398, 0.097, 0.4233], ["Zr", 0.0277, 0.908, 0.3808], ["O", 0.9045, 0.0133, 0.0269], ["O", 0.576, 0.859, 0.3185], ["O", 0.9416, 0.03, 0.2643], ["O", 0.3734, 0.7604, 0.2842], ["O", 0.098, 0.5674, 0.6127], ["O", 0.014, 0.796, 0.5338], ["O", 0.6627, 0.7324, 0.4729], ["O", 0.2921, 0.5293, 0.2718], ["O", 0.2615, 0.7771, 0.6112], ["O", 0.6077, 0.4934, 0.6923], ["Zr", 0.6853, 0.3302, 0.584], ["Ta", 0.4395, 0.492, 0.6415], ["O", 0.1597, 0.7, 0.3586], ["O", 0.3861, 0.5542, 0.7911], ["Zr", 0.4276, 0.9048, 0.152], ["O", 0.4765, 0.2038, 0.9422], ["O", 0.2946, 0.4036, 0.6204], ["O", 0.8831, 0.6114, 0.0308], ["O", 0.1008, 0.5083, 0.8694], ["O", 0.9865, 0.0492, 0.7657], ["O", 0.6173, 0.2251, 0.7219], ["O", 0.5796, 0.3804, 0.1838], ["O", 0.5994, 0.7872, 0.731], ["O", 0.0846, 0.6524, 0.1121], ["O", 0.9727, 0.3916, 0.5241], ["O", 0.1865, 0.7149, 0.8944], ["O", 0.8907, 0.2446, 0.3325], ["O", 0.2437, 0.952, 0.7555], ["O", 0.4197, 0.8281, 0.8791], ["O", 0.1288, 0.9103, 0.2286], ["O", 0.5141, 0.5715, 0.317], ["Ta", 0.5248, 0.0123, 0.4091], ["Ta", 0.4923, 0.7092, 0.398], ["O", 0.1451, 0.1524, 0.12], ["O", 0.6282, 0.6244, 0.9097], ["O", 0.3448, 0.3177, 0.1427], ["Ta", 0.0144, 0.6513, 0.9337], ["O", 0.2878, 0.7977, 0.0865], ["Ta", 0.7553, 0.7993, 0.312], ["Ta", 0.579, 0.7816, 0.9187], ["O", 0.5668, 0.0154, 0.0918], ["Ta", 0.0532, 0.0177, 0.1251], ["O", 0.7423, 0.1826, 0.1476], ["O", 0.4349, 0.8683, 0.4983], ["O", 0.7596, 0.8965, 0.1794], ["O", 0.962, 0.7942, 0.8762], ["Ta", 0.3007, 0.949, 0.5823], ["O", 0.9271, 0.7628, 0.3003], ["O", 0.4131, 0.0901, 0.5193], ["O", 0.1743, 0.2809, 0.4123], ["Zr", 0.7323, 0.5107, 0.8272], ["O", 0.4131, 0.3155, 0.3689]]}, "structure_after_r2scan": {"lattice_angstrom": [[11.231, -0.096, -0.091], [-0.096, 11.16, -0.25], [-0.091, -0.25, 11.087]], "sites_fractional": [["O", 0.5283, 0.7783, 0.0589], ["O", 0.8207, 0.909, 0.4309], ["O", 0.0292, 0.4764, 0.2792], ["O", 0.1747, 0.1744, 0.8915], ["Ta", 0.406, 0.4298, 0.2527], ["O", 0.4203, 0.0348, 0.2815], ["O", 0.998, 0.05, 0.5089], ["Ta", 0.0118, 0.3562, 0.3871], ["Ta", 0.2227, 0.6893, 0.184], ["O", 0.1058, 0.9397, 0.9669], ["O", 0.9204, 0.5884, 0.7833], ["Ta", 0.2551, 0.8764, 0.9001], ["O", 0.7078, 0.8887, 0.9299], ["O", 0.238, 0.1332, 0.6168], ["O", 0.4992, 0.3534, 0.5801], ["Ta", 0.6966, 0.8428, 0.5974], ["O", 0.7363, 0.6512, 0.2017], ["O", 0.6824, 0.3753, 0.9423], ["Ta", 0.7061, 0.305, 0.2759], ["O", 0.3231, 0.3532, 0.9119], ["O", 0.6935, 0.3604, 0.4369], ["O", 0.0656, 0.2807, 0.6993], ["Zr", 0.3206, 0.2825, 0.5428], ["O", 0.1998, 0.9464, 0.4524], ["Zr", 0.8836, 0.935, 0.8626], ["Ta", 0.2839, 0.5032, 0.8816], ["O", 0.7368, 0.1044, 0.9132], ["O", 0.8076, 0.4221, 0.2246], ["Ta", 0.6231, 0.2242, 0.8942], ["O", 0.6604, 0.1228, 0.3636], ["O", 0.827, 0.8662, 0.6979], ["O", 0.4434, 0.6237, 0.5293], ["O", 0.7996, 0.1802, 0.5692], ["Ta", 0.1514, 0.6999, 0.5323], ["Ta", 0.1161, 0.131, 0.7429], ["Zr", 0.3049, 0.1943, 0.0184], ["O", 0.2792, 0.575, 0.0318], ["O", 0.332, 0.0055, 0.0139], ["Ta", 0.7253, 0.0294, 0.0763], ["O", 0.6368, 0.9865, 0.5576], ["O", 0.8277, 0.3825, 0.7287], ["Zr", 0.9019, 0.5731, 0.1871], ["Zr", 0.0001, 0.4446, 0.688], ["Ta", 0.8569, 0.0884, 0.4427], ["Zr", 0.0297, 0.8827, 0.3794], ["O", 0.9057, 0.0168, 0.0379], ["O", 0.5759, 0.861, 0.3114], ["O", 0.9647, 0.017, 0.2771], ["O", 0.3656, 0.7724, 0.2752], ["O", 0.1167, 0.558, 0.6025], ["O", 0.0224, 0.7939, 0.5454], ["O", 0.6645, 0.7278, 0.4553], ["O", 0.2831, 0.5498, 0.2526], ["O", 0.2722, 0.7899, 0.6117], ["O", 0.6335, 0.4986, 0.6968], ["Zr", 0.6906, 0.3237, 0.6103], ["Ta", 0.4685, 0.5113, 0.6511], ["O", 0.154, 0.7086, 0.3616], ["O", 0.4207, 0.5783, 0.8056], ["Zr", 0.4261, 0.905, 0.1443], ["O", 0.4793, 0.1916, 0.9613], ["O", 0.3122, 0.4236, 0.665], ["O", 0.8892, 0.5425, 0.0028], ["O", 0.1123, 0.4938, 0.8496], ["O", 0.9763, 0.0494, 0.7698], ["O", 0.6035, 0.2197, 0.7315], ["O", 0.5612, 0.3566, 0.2167], ["O", 0.5961, 0.7866, 0.7113], ["O", 0.0667, 0.6489, 0.1022], ["O", 0.9349, 0.4281, 0.5135], ["O", 0.1668, 0.7246, 0.8659], ["O", 0.8939, 0.2323, 0.3474], ["O", 0.23, 0.9684, 0.7503], ["O", 0.4136, 0.8346, 0.857], ["O", 0.1244, 0.8702, 0.2116], ["O", 0.5069, 0.5837, 0.2979], ["Ta", 0.5289, 0.0248, 0.4085], ["Ta", 0.4863, 0.7202, 0.3914], ["O", 0.1571, 0.1337, 0.1342], ["O", 0.6526, 0.6368, 0.8998], ["O", 0.3274, 0.323, 0.1469], ["Ta", 0.0231, 0.6422, 0.9229], ["O", 0.2843, 0.7968, 0.0656], ["Ta", 0.7508, 0.79, 0.297], ["Ta", 0.5757, 0.7812, 0.8999], ["O", 0.5656, 0.0108, 0.0923], ["Ta", 0.0588, 0.0028, 0.1262], ["O", 0.7403, 0.1826, 0.1489], ["O", 0.4384, 0.8812, 0.4923], ["O", 0.7651, 0.9044, 0.1829], ["O", 0.9357, 0.7796, 0.9244], ["Ta", 0.3034, 0.9623, 0.5752], ["O", 0.9184, 0.7378, 0.3023], ["O", 0.4212, 0.1066, 0.5171], ["O", 0.1542, 0.3079, 0.4518], ["Zr", 0.7628, 0.5085, 0.8567], ["O", 0.3737, 0.3588, 0.3907]]}, "run_times": ["r²SCAN and HSE06 on the channel's crystal in our DFT code (8 atoms): 40 s on 16 vCPUs (AMD EPYC).", "melt, quench and vibrations of the glass with PET-MAD, 6 runs (97 atoms): 1,960 to 2,048 s each on 4 vCPUs (AMD EPYC).", "r²SCAN relaxation of the glass in our DFT code, 6 runs (97 atoms): 258 to 1,275 s each on 16 vCPUs (AMD EPYC, Intel Xeon).", "levels of the glass in our DFT code, once with HSE06 and twice with dielectric-dependent PBE0, 6 runs (97 atoms): 197 to 772 s each on 16 vCPUs (AMD EPYC, Intel Xeon).", "melt and quench of the insulator on the channel with PET-MAD, 10 runs (218 atoms): 694 to 1,165 s each on 16 vCPUs (AMD EPYC, Intel Xeon).", "r²SCAN relaxation of the stack in our DFT code, 10 runs (218 atoms): 186 to 633 s each on 16 vCPUs (AMD EPYC, Intel Xeon)."]}